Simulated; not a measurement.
{"material": "amorphous SiO₂/largely crystalline HfO₂ with an oxide layer of 75% Nb and 25% Be", "family": "dipole layers between amorphous silica and largely crystalline hafnia", "design": {"dopant": "Nb", "codopant": "Be", "share": 25}, "added_cations_1e14_per_cm2": {"Be": 1.81, "Nb": 5.44}, "method": "Learned potentials made this structure. NEP89 quenched the two films, and PET-MAD relaxed them, and then, with every mass set to 25 u, melted the middle of the stack at 5000 K, held it at 3200 K for 4.5 ps, cooled it to 1400 K in 9 ps and then to 100 K, and relaxed it. r²SCAN at 500 eV (PAW, Γ point, dipole correction) then relaxed it for up to 12 steps, towards 0.12 eV/Å. Atoms tagged 0 stayed where the potentials put them, and those tagged 2 moved as one body. The undoped stacks' and crystalline oxides' values were calculated beforehand in the DFT code, with the same PAW files. A threshold shift is the vacuum step of a blank, which is the same stack with a layer of HfO₂, less this stack's.", "check_against_measurements": "This method missed its check: for six elements, differences between mean shifts were 0.32 V off, where 0.25 was allowed and predicting no change gives 0.44. That supports a large change's direction, and not its size. The other quantities are unchecked. No measured shift was compared for Be. No measured shift was compared for Nb.", "limits": "There is no silicon channel, gate metal or fixed charge, and the layer was put at the interface by hand. The potentials have no explicit long-range electrostatics. PET-MAD's energies favour large dipoles more than r²SCAN's do, so it probably exaggerates differences between layers. The slab's free faces can set its gap. The melt's height is fixed by an assumed volume for each oxide, which the added thickness mostly repeats.", "note": "This is one small glass. Its step scatters from glass to glass by 0.6 to 1.2 V, depending on the layer, so only the mean of many is a prediction. A state's shares are as the DFT code divides it among the atoms, and another division would give other shares.", "zero_of_the_shifts": "The blank only adds HfO₂ to HfO₂, which should shift nothing, yet its vacuum step lies 0.26 ± 0.05 V from that of the stack with no layer, for an unknown cause. So the zero of these shifts is unsure by about that much, and those from the blank were mostly more negative than the measured ones. This layer's mean shift is negative from the blank and positive from the stack with no layer, so the calculation doesn't show which way it moves a threshold.", "threshold_shift_of_all_cells_V": {"mean": -0.161, "standard_error": 0.064, "cells": 128, "mean_from_the_stack_with_no_layer": 0.104}, "r2SCAN": {"vacuum_step_hafnia_less_silica_eV": -0.749, "slab_gap_eV": 3.032, "highest_filled_state_shares": {"O": 0.93, "Si": 0.0, "Hf": 0.06, "Be": 0.0, "Nb": 0.0}, "lowest_empty_state_shares": {"O": 0.31, "Si": 0.0, "Hf": 0.02, "Be": 0.0, "Nb": 0.67}, "threshold_shift_V": -0.941, "largest_force_left_eV_per_angstrom": 0.09, "dopants": {"Be": {"effective_coordination_number": 2.95, "oxygen_bond_angstrom": 1.536, "share_of_its_oxygens_on_Si": 0.33, "share_of_its_oxygens_on_Hf": 0.33}, "Nb": {"effective_coordination_number": 4.13, "oxygen_bond_angstrom": 1.894, "share_of_its_oxygens_on_Si": 0.21, "share_of_its_oxygens_on_Hf": 0.46}}, "Si_O_Si_bridges": 45, "oxygens_on_one_Si": 6, "O_O_bonds": 0}, "structure_from_the_learned_potentials": {"cell_angstrom": [10.5, 10.5, 29.0], "elements": "O O O O O O O O O Si O O Si Si O Si Si Si O O O O O O O Si O O O O O Si O O O O O O O O O O Si Si Si O Si O O O Si O O O Si Si O O Si Si Si O Si O Si Si O O Si O Si Si O Hf O O O O O O O Hf Hf O O O Hf Hf O Hf O O O Hf Hf O Hf O O O Hf O O O O O O Hf O O O O Hf O O Hf O Hf Hf O O O O Hf O Hf O O O O O Hf O Hf Hf O Hf Hf O Hf O Hf O O O O O Be Nb Nb O O Nb Be O Nb O O O O O Nb O O Nb O O O O", "tags": "1001000100101011101011011101100011011110001100100000001011101111101100002221211212211121211222111111121212112122211111221221121112222212212221221111111111111111111111111", "positions_angstrom": [[2.429, 2.446, 10.053], [7.977, 2.748, 6.79], [0.426, 9.484, 7.372], [2.574, 9.917, 12.674], [2.584, 2.646, 5.662], [4.185, 0.449, 6.124], [9.515, 9.741, 5.186], [1.676, 5.695, 9.867], [2.039, 4.202, 7.689], [7.746, 1.691, 7.986], [0.065, 9.58, 12.052], [6.371, 1.012, 7.529], [2.625, 1.003, 9.348], [0.568, 9.525, 5.746], [5.711, 5.302, 15.446], [5.34, 5.154, 9.544], [1.138, 5.274, 11.339], [9.56, 9.828, 8.16], [6.574, 10.409, 10.136], [1.297, 8.131, 5.249], [8.474, 6.12, 10.089], [4.147, 0.563, 9.589], [8.597, 4.931, 5.549], [8.722, 6.412, 12.744], [7.532, 2.244, 9.489], [2.284, 2.569, 11.65], [0.085, 3.268, 6.161], [7.462, 4.364, 11.802], [5.808, 6.493, 10.318], [8.351, 9.051, 7.405], [9.152, 0.88, 7.99], [5.559, 10.349, 6.782], [3.623, 2.06, 12.45], [10.133, 4.642, 11.308], [2.138, 6.81, 7.424], [1.703, 10.423, 10.151], [9.492, 9.345, 9.703], [6.357, 2.04, 11.839], [2.069, 4.106, 12.011], [9.245, 4.48, 8.132], [2.243, 1.184, 7.815], [7.773, 6.522, 7.5], [8.7, 5.362, 11.512], [5.156, 7.376, 11.482], [9.147, 3.828, 6.624], [1.614, 5.299, 5.366], [6.024, 3.632, 11.882], [8.038, 7.598, 5.163], [1.598, 0.23, 5.413], [6.657, 4.666, 8.759], [1.607, 3.85, 6.17], [4.051, 5.562, 8.682], [10.165, 6.702, 6.529], [6.602, 9.758, 5.642], [7.251, 1.258, 10.744], [1.216, 6.734, 6.089], [1.142, 1.523, 12.154], [6.222, 7.351, 12.767], [5.171, 9.82, 9.584], [2.69, 1.112, 6.246], [7.804, 7.689, 13.141], [3.985, 6.609, 12.284], [9.178, 9.727, 11.25], [4.732, 8.741, 10.723], [1.36, 10.443, 11.747], [8.066, 5.465, 8.68], [5.04, 3.997, 10.637], [8.658, 0.76, 11.349], [8.619, 6.443, 6.127], [5.19, 9.317, 8.014], [2.451, 5.576, 8.437], [8.099, 9.102, 5.793], [5.592, 4.09, 22.02], [4.122, 7.59, 23.407], [2.826, 2.343, 23.782], [4.535, 7.61, 18.184], [5.268, 9.34, 23.833], [9.586, 9.361, 20.028], [5.183, 4.066, 13.222], [8.121, 4.091, 21.83], [0.596, 5.516, 16.375], [6.708, 5.84, 22.31], [1.457, 2.343, 22.307], [1.761, 2.379, 20.18], [4.552, 7.824, 14.87], [1.683, 7.753, 18.212], [1.459, 9.342, 22.305], [0.411, 6.139, 18.305], [0.02, 2.34, 23.834], [3.306, 0.616, 19.798], [9.459, 6.024, 19.688], [2.827, 9.345, 23.78], [2.825, 5.846, 23.781], [4.122, 0.59, 23.41], [8.389, 4.034, 19.734], [6.197, 9.297, 16.327], [3.324, 3.946, 19.625], [4.535, 0.456, 18.046], [0.413, 2.409, 16.261], [10.004, 4.097, 18.076], [5.729, 9.343, 18.42], [2.872, 7.592, 21.822], [1.754, 9.375, 20.191], [5.266, 5.839, 23.832], [2.838, 5.688, 14.657], [8.076, 5.843, 23.786], [7.164, 2.356, 20.084], [3.489, 1.672, 16.816], [0.342, 4.093, 22.02], [6.934, 9.355, 20.208], [0.343, 7.592, 22.02], [0.02, 9.342, 23.833], [9.372, 7.591, 23.412], [10.257, 4.582, 14.244], [9.617, 2.427, 19.926], [5.736, 6.021, 18.701], [7.067, 7.574, 18.183], [0.532, 9.482, 18.583], [4.12, 4.089, 23.41], [8.122, 0.592, 21.828], [9.946, 0.66, 18.266], [8.078, 2.344, 23.787], [8.123, 7.59, 21.828], [0.606, 2.29, 18.482], [1.723, 5.648, 19.779], [6.709, 2.342, 22.312], [5.161, 10.23, 14.012], [8.072, 3.516, 15.871], [7.28, 4.589, 18.085], [2.871, 0.592, 21.824], [5.594, 0.592, 22.02], [9.374, 0.59, 23.411], [0.343, 0.592, 22.016], [1.457, 5.843, 22.306], [3.128, 7.61, 19.683], [5.268, 2.341, 23.837], [6.71, 9.341, 22.31], [8.39, 0.668, 19.7], [5.596, 7.591, 22.019], [9.372, 4.091, 23.414], [8.077, 9.344, 23.785], [8.358, 7.746, 19.728], [2.869, 4.092, 21.826], [0.019, 5.842, 23.835], [9.621, 8.03, 17.792], [4.318, 2.327, 19.979], [1.128, 6.45, 12.437], [5.398, 9.097, 15.08], [9.945, 3.888, 15.979], [4.519, 6.196, 14.146], [1.973, 0.591, 18.172], [0.331, 7.723, 14.839], [3.528, 0.479, 13.936], [4.096, 3.057, 13.588], [7.849, 7.986, 14.711], [0.914, 6.186, 14.356], [9.129, 10.212, 15.738], [4.796, 4.43, 17.902], [4.275, 9.326, 19.987], [7.607, 10.238, 18.037], [7.001, 5.876, 20.258], [8.187, 8.987, 16.441], [3.555, 2.345, 14.816], [4.236, 5.833, 20.039], [6.275, 3.883, 16.565], [8.12, 8.829, 12.049], [2.498, 3.15, 17.85], [5.468, 2.276, 16.45], [2.9, 0.089, 15.605]]}, "structure_after_r2SCAN": {"cell_angstrom": [10.5, 10.5, 29.0], "elements": "O O O O O O O O O Si O O Si Si O Si Si Si O O O O O O O Si O O O O O Si O O O O O O O O O O Si Si Si O Si O O O Si O O O Si Si O O Si Si Si O Si O Si Si O O Si O Si Si O Hf O O O O O O O Hf Hf O O O Hf Hf O Hf O O O Hf Hf O Hf O O O Hf O O O O O O Hf O O O O Hf O O Hf O Hf Hf O O O O Hf O Hf O O O O O Hf O Hf Hf O Hf Hf O Hf O Hf O O O O O Be Nb Nb O O Nb Be O Nb O O O O O Nb O O Nb O O O O", "tags": "1001000100101011101011011101100011011110001100100000001011101111101100002221211212211121211222111111121212112122211111221221121112222212212221221111111111111111111111111", "positions_angstrom": [[2.479, 2.506, 10.036], [7.977, 2.748, 6.79], [0.426, 9.484, 7.372], [2.618, 10.014, 12.727], [2.584, 2.646, 5.662], [4.185, 0.449, 6.124], [9.515, 9.741, 5.186], [1.677, 5.724, 9.854], [2.039, 4.202, 7.689], [7.746, 1.691, 7.986], [0.105, 9.678, 12.066], [6.371, 1.012, 7.529], [2.654, 1.052, 9.35], [0.568, 9.525, 5.746], [5.976, 5.559, 15.371], [5.349, 5.184, 9.549], [1.174, 5.35, 11.351], [9.56, 9.828, 8.16], [6.604, 10.462, 10.12], [1.297, 8.131, 5.249], [8.49, 6.144, 10.073], [4.183, 0.614, 9.556], [8.597, 4.931, 5.549], [8.757, 6.504, 12.732], [7.539, 2.285, 9.47], [2.344, 2.651, 11.635], [0.085, 3.268, 6.161], [7.513, 4.424, 11.809], [5.822, 6.536, 10.304], [8.351, 9.051, 7.405], [9.152, 0.88, 7.99], [5.559, 10.349, 6.782], [3.689, 2.166, 12.429], [10.171, 4.72, 11.342], [2.138, 6.81, 7.424], [1.75, 10.489, 10.185], [9.53, 9.37, 9.705], [6.414, 2.1, 11.844], [2.116, 4.184, 12.004], [9.245, 4.48, 8.132], [2.243, 1.184, 7.815], [7.773, 6.522, 7.5], [8.736, 5.435, 11.519], [5.218, 7.443, 11.476], [9.147, 3.828, 6.624], [1.614, 5.299, 5.366], [6.077, 3.692, 11.902], [8.038, 7.598, 5.163], [1.598, 0.23, 5.413], [6.657, 4.666, 8.759], [1.607, 3.85, 6.17], [4.051, 5.562, 8.682], [10.165, 6.702, 6.529], [6.602, 9.758, 5.642], [7.281, 1.311, 10.737], [1.216, 6.734, 6.089], [1.2, 1.618, 12.156], [6.296, 7.439, 12.76], [5.2, 9.868, 9.573], [2.69, 1.112, 6.246], [7.881, 7.802, 13.145], [4.053, 6.717, 12.311], [9.233, 9.803, 11.241], [4.777, 8.8, 10.722], [1.414, 10.53, 11.785], [8.066, 5.465, 8.68], [5.072, 4.052, 10.669], [8.707, 0.833, 11.311], [8.619, 6.443, 6.127], [5.19, 9.317, 8.014], [2.451, 5.576, 8.437], [8.099, 9.102, 5.793], [5.863, 4.432, 21.987], [4.394, 7.933, 23.374], [3.098, 2.686, 23.749], [4.765, 7.936, 18.151], [5.54, 9.682, 23.8], [9.835, 9.682, 19.992], [5.266, 4.149, 13.244], [8.393, 4.434, 21.797], [0.745, 5.824, 16.334], [6.98, 6.182, 22.278], [1.729, 2.685, 22.274], [2.023, 2.712, 20.15], [4.711, 8.04, 14.884], [1.908, 8.081, 18.19], [1.73, 9.684, 22.272], [0.651, 6.463, 18.27], [0.291, 2.682, 23.801], [3.556, 0.951, 19.773], [9.72, 6.365, 19.648], [3.099, 9.687, 23.747], [3.097, 6.188, 23.748], [4.393, 0.932, 23.377], [8.634, 4.361, 19.698], [6.374, 9.583, 16.284], [3.585, 4.27, 19.598], [4.766, 0.789, 18.016], [0.657, 2.706, 16.256], [10.218, 4.405, 18.058], [5.949, 9.671, 18.378], [3.143, 7.934, 21.79], [2.007, 9.718, 20.149], [5.538, 6.182, 23.799], [3.011, 5.87, 14.684], [8.348, 6.185, 23.753], [7.415, 2.683, 20.028], [3.638, 1.936, 16.78], [0.613, 4.435, 21.988], [7.192, 9.704, 20.158], [0.614, 7.935, 21.986], [0.292, 9.684, 23.8], [9.644, 7.934, 23.38], [10.419, 4.826, 14.246], [9.87, 2.756, 19.93], [5.975, 6.344, 18.674], [7.302, 7.891, 18.146], [0.762, 9.807, 18.553], [4.392, 4.432, 23.378], [8.394, 0.934, 21.795], [10.176, 0.994, 18.246], [8.35, 2.686, 23.754], [8.395, 7.933, 21.795], [0.837, 2.622, 18.48], [1.981, 5.974, 19.727], [6.981, 2.684, 22.279], [5.274, 10.412, 13.946], [8.268, 3.728, 15.905], [7.498, 4.892, 18.058], [3.143, 0.934, 21.791], [5.865, 0.934, 21.987], [9.646, 0.932, 23.378], [0.615, 0.934, 21.983], [1.729, 6.186, 22.274], [3.373, 7.941, 19.649], [5.54, 2.683, 23.804], [6.981, 9.684, 22.277], [8.626, 0.995, 19.659], [5.867, 7.933, 21.986], [9.643, 4.433, 23.381], [8.349, 9.686, 23.752], [8.597, 8.073, 19.695], [3.141, 4.434, 21.793], [0.291, 6.184, 23.802], [9.843, 8.36, 17.744], [4.576, 2.659, 19.965], [1.213, 6.569, 12.394], [5.547, 9.337, 15.063], [10.131, 4.148, 15.977], [4.683, 6.409, 14.166], [2.196, 0.921, 18.146], [0.6, 7.996, 14.736], [3.613, 0.602, 13.948], [4.131, 3.188, 13.561], [7.991, 8.172, 14.692], [1.113, 6.414, 14.337], [9.342, 10.432, 15.645], [5.027, 4.755, 17.872], [4.528, 9.654, 19.958], [7.849, 10.537, 17.964], [7.266, 6.22, 20.216], [8.377, 9.267, 16.408], [3.57, 2.492, 14.777], [4.496, 6.172, 20.019], [6.474, 4.158, 16.542], [8.158, 8.914, 12.017], [2.745, 3.462, 17.822], [5.578, 2.61, 16.352], [3.117, 0.222, 15.654]]}, "run_times": ["melt and quench of 2 cells with the learned potential PET-MAD, 64 runs (169 atoms): 3,645 to 6,798 s each on 4 vCPUs (AMD EPYC).", "r²SCAN relaxation, 128 runs (169 atoms): 113 to 1,267 s each on 16 vCPUs (AMD EPYC, Intel Xeon).", "HSE06 single point, 4 runs (169 atoms): 490 to 841 s each on 16 vCPUs (AMD EPYC, Intel Xeon)."]}